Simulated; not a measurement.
{"formula": "HfNbSnC", "space_group": "P6_3mc", "property": "Mössbauer parameters", "of": {"nucleus": "119Sn"}, "method": {"name": "r²SCAN", "program": "dft", "known_error": "In our tests its isomer shifts missed 27 measured ones by 0.12 mm/s on average, and its splittings were typically a quarter off, and too large for tin(II)."}, "notes": ["The parameters are for atoms at rest. Velocities are for the γ ray of 23.87 keV. The splitting has the sign of eQVzz, for the excited level's tabulated quadrupole moment Q of −132 mb (Stone, IAEA, INDC(NDS)-0833, 2021).", "The isomer shift is against CaSnO₃ or SnO₂, from the density at the nucleus by a straight line that is fitted to the measured shifts of 27 sites. How well it ranks similar crystals hasn't been tested.", "Spin–orbit coupling is left out, which can move the gradients at and beside Hf and Sn. In our tests it moved some heavy elements' by next to nothing, and Bi's in Bi₂Se₃ by over half.", "The remaining notes are on the crystal's structure and ground state.", "r²SCAN puts grey tin, the reference for Sn, about 0.1 eV per atom too far below white tin, the metal (against the real difference in Mehl et al., arXiv:2010.07168). So a metal's formation energy can be about 0.1 eV too high for each Sn atom, as our fit to measured intermetallics also finds, with a wide scatter. That changes its energy above the hull only where elemental Sn is a competing phase."], "values": {"sites": {"Sn": {"isomer_shift_mm_per_s": 1.97, "quadrupole_splitting_mm_per_s": 2.19, "Vzz_1e21_V_per_m2": -26.4, "asymmetry": 0, "Vzz_axis": "along c"}}}, "structure": {"cell": {"a": 3.262, "c": 14.294}, "sites": [["Hf", "2b", "1/3", "2/3", 0], ["Nb", "2b", "1/3", "2/3", 0.3295], ["Sn", "2b", "1/3", "2/3", 0.6687], ["C", "2a", 0, 0, 0.4136]], "relaxed_in": "r²SCAN", "starting_structure": "a calculated one from the Open Quantum Materials Database"}, "ground_state": {"method": "r²SCAN", "program": "dft", "energy_above_hull_meV_per_atom": 18, "magnetic_order": "none"}, "notes_on_the_results": {"notes": ["By Löwdin's projections, Sn's valence shell holds 1.37 s and 2.80 p electrons, of which the p orbital along the axis of Vzz holds 1.16 electrons, and the two across it 0.82 each on average. These counts move charge from anions to cations, so they compare only between sites with like neighbours, and to about 0.03 electron. In our tests such counts followed large changes of a gradient, but not always those of about 10%. In a few test crystals an s electron was worth about +3.6 mm/s of shift, and a p electron −0.4."]}, "run_times": {"this_property": ["r²SCAN single point with electric field gradients (8 atoms, 3,750 k-points): 14 s on 16 vCPUs (AMD EPYC).", "r²SCAN single point with electric field gradients (8 atoms, 1,815 k-points): 65 s on 4 vCPUs (Intel Xeon).", "r²SCAN single point (8 atoms, 900 k-points): 61 s on 4 vCPUs (Intel Xeon).", "Together these used 12 vCPU-minutes."]}}